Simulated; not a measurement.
{"formula": "Y2Mg6Zr", "space_group": "P6/mmm", "property": "magnetic ground state among collinear orders", "method": {"name": "r²SCAN", "program": "dft", "known_error": "On metals with no moment on V to Ni or in an f shell in our tests, it told rightly whether a magnet has a net moment or is an antiferromagnet in 4 of 7, gave moments to 7 of 18 that have no magnetic order, and made weak magnets' moments several times too large. Its competing phases and elements may have used any of our builds. Put on one zero, their energies agreed within 0.13 meV per atom in nine of ten, but about one magnetic run in fifty ended in another state."}, "notes": ["The moments are spins alone, and a site's is that within a sphere whose radius is about 0.4 of its atom's shortest bond."], "caution": "Some of these results are doubtful; see the notes after them.", "values": {"magnetic_order": "ferromagnetic", "kind_of_order_is_decided_in_this_method": true, "net_moment_μB_per_formula_unit": 0.44, "magnetisation_T": 0.023, "site_moments_μB": {"Y": -0.04, "Zr": 0.35}, "spin_polarisation_at_fermi_level_percent": -8, "list_of_orders": [{"order": "parallel spins", "energy_meV_per_magnetic_atom": 0}, {"order": "spins opposed in 2/3 of the Zr–Zr pairs at 8.88 Å", "energy_meV_per_magnetic_atom": 10.5}, {"order": "no moments", "energy_meV_per_magnetic_atom": 21}]}, "structure": {"cell": {"a": 8.877, "c": 3.276}, "sites": [["Y", "2c", "1/3", "2/3", 0], ["Mg", "6k", 0.3253, 0, 0.5], ["Zr", "1a", 0, 0, 0]], "relaxed_in": "r²SCAN", "starting_structure": "a calculated one from the Alexandria database"}, "ground_state": {"method": "r²SCAN", "program": "dft", "energy_above_hull_meV_per_atom": 81}, "notes_on_the_results": {"notes": ["By their coarse meshes of k-points, the list's energies can be several meV off.", "The polarisation is averaged over about 0.1 eV, and is negative since it favours the minority spin.", "DFT often gives a metal weak moments that the real one lacks, so this one's may not be real.", "This is the lowest state found from seven collinear starts. The list's distances and energies, per Zr, are from rougher runs with fewer k-points, on the structure relaxed from parallel spins. With the two compared states relaxed and with the full k-points, the best other state lies 5.4 meV per Zr higher."]}}